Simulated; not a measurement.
{"formula": "Pb3Nb4O13", "space_group": "R3m", "property": "electric field gradients and quadrupole couplings", "method": {"name": "r²SCAN", "program": "dft", "known_error": "In our tests on 74 crystals, 83 quadrupole couplings of various elements lay typically 10% from the measured ones, and within 25% four times in five, though small ones can be far off."}, "notes": ["The gradients are for atoms at rest. Vzz is the tensor's principal value of largest size. A coupling is the size of eQVzz/h, for the isotope's tabulated quadrupole moment Q (Stone, IAEA, INDC(NDS)-0833, 2021). A site's number counts its element's sites in the structure's order.", "Spin–orbit coupling is left out, which can move the gradients at and beside Pb. In our tests it moved some heavy elements' by next to nothing, and Bi's in Bi₂Se₃ by over half.", "We haven't compared a gradient at Pb with measurement, so the known error doesn't cover it.", "The remaining notes are on the crystal's structure and ground state.", "In a wide-gap oxide of Ti, V, Nb, Ta, Mo or W, the gap in r²SCAN is typically 0 to 15% below the measured edge of absorption, by our tests."], "caution": "The crystal's structure or ground state is in some doubt; see the notes after the results.", "values": {"sites": {"Pb": {"Vzz_1e21_V_per_m2": -52.3, "asymmetry": 0.3}, "Nb1": {"Vzz_1e21_V_per_m2": 2.67, "asymmetry": 0.0, "Vzz_axis": "along c", "isotope": "93Nb", "quadrupole_coupling_size_MHz": 20.7, "highest_NQR_line_MHz": 3.44}, "Nb2": {"Vzz_1e21_V_per_m2": 6.42, "asymmetry": 0.75, "Vzz_axis": "towards a neighbouring O", "isotope": "93Nb", "quadrupole_coupling_size_MHz": 49.7, "highest_NQR_line_MHz": 7.89}, "O1": {"Vzz_1e21_V_per_m2": -7.01, "asymmetry": 0.0, "isotope": "17O", "quadrupole_coupling_size_MHz": 4.34, "highest_NQR_line_MHz": 1.3}, "O2": {"Vzz_1e21_V_per_m2": -3.01, "asymmetry": 0.2, "isotope": "17O", "quadrupole_coupling_size_MHz": 1.86, "highest_NQR_line_MHz": 0.555}, "O3": {"Vzz_1e21_V_per_m2": -1.33, "asymmetry": 0.23, "isotope": "17O", "quadrupole_coupling_size_MHz": 0.825, "highest_NQR_line_MHz": 0.245}, "O4": {"Vzz_1e21_V_per_m2": 0.87, "asymmetry": 0.13, "isotope": "17O", "quadrupole_coupling_size_MHz": 0.536, "highest_NQR_line_MHz": 0.16}, "O5": {"Vzz_1e21_V_per_m2": -1.82, "asymmetry": 0.24, "isotope": "17O", "quadrupole_coupling_size_MHz": 1.13, "highest_NQR_line_MHz": 0.334}}}, "structure": {"cell": {"a": 7.486, "c": 18.506}, "sites": [["Pb", "9b", 0.1632, 0.8368, 0], ["Nb", "3a", 0, 0, 0.6749], ["Nb", "9b", 0.1675, 0.8325, 0.5086], ["O", "3a", 0, 0, 0.0288], ["O", "9b", 0.1226, 0.8774, 0.8725], ["O", "9b", 0.1281, 0.8719, 0.6227], ["O", "9b", 0.2095, 0.7905, 0.411], ["O", "9b", 0.2123, 0.7877, 0.1643]], "relaxed_in": "r²SCAN", "starting_structure": "a calculated one from the Materials Project"}, "ground_state": {"method": "r²SCAN", "program": "dft", "energy_above_hull_meV_per_atom": 9, "magnetic_order": "none"}, "notes_on_the_results": {"notes": ["By Löwdin's projections, Nb1's d orbitals hold 2.99 electrons, and dxy + dx²−y² − (dxz + dyz)/2 − dz² is +0.04, with z along the axis of Vzz; Nb2's d orbitals hold 2.99 electrons, and dxy + dx²−y² − (dxz + dyz)/2 − dz² is +0.05, with z along the axis of Vzz. These counts move charge from anions to cations, so they compare only between sites with like neighbours, and to about 0.03 electron. A positive imbalance makes Vzz more positive, but uneven p orbitals, which aren't counted, often outweigh it.", "The remaining notes are on the crystal's structure and ground state.", "The crystal lies 9 meV per atom above another structure of this formula, one from the Materials Project in space group Pmma."]}, "run_times": {"this_property": ["r²SCAN single point with electric field gradients (20 atoms, 5×5×5 k-mesh): 35 s on 4 vCPUs (Intel Xeon).", "r²SCAN single point (20 atoms, 5×5×5 k-mesh): 31 s on 4 vCPUs (Intel Xeon).", "Together these used 4.4 vCPU-minutes."]}}